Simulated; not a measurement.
{"formula": "CoRhTe4", "space_group": "P2/m", "property": "one free layer's structure and bands, and the energy to peel it off the crystal", "method": {"name": "r²SCAN+rVV10", "program": "dft", "known_error": "In our tests its exfoliation energies lay within the wide scatter of measurements for three crystals and 35% under the one measurement for a fourth, and of gapless layers only graphene has been compared, whose work function it put 0.3 eV too low."}, "notes": ["Energies are for each Å² that the layer has in the crystal.", "The layer's values leave out spin–orbit coupling.", "The shortest contact between the crystal's layers is Te–Te.", "The layer was relaxed with about 14 Å of vacuum between its images, keeping its symmetry, and wasn't tested for distortions or unstable vibrations. Its cell is converged to about 0.3% by its stress, with any steps made between relaxations in fixed cells.", "The space group and the ground state are the bulk crystal's, as are the sizes of the errors in the later notes, though their warnings about the method hold for the layer too."], "values": {"exfoliation_energy_meV_per_Å2": 41.1, "exfoliation_energy_meV_per_atom": 174, "layer_band_gap_eV": 0.0, "layer_states_at_fermi_level_per_eV_per_atom": 0.5, "layer_work_function_eV": 5.19, "layer_magnetic_order": "none", "layer_thickness_between_outermost_nuclei_Å": 3.05, "layer_strain_when_freed_percent": {"least": -4.8, "greatest": -4.5}, "layer_spacing_in_the_crystal_Å": 5.49, "shortest_contact_between_layers_Å": 3.52}, "structure": {"free_layer": {"layer_group_in_its_standard_setting": "p2/m11", "cell": {"a": 3.647, "b": 6.351, "gamma": 90.0}, "columns": ["element", "x", "y", "height_Å"], "atoms": [["Co", 0.0, 0.0, 0.0], ["Rh", 0.5, 0.5, 0.0], ["Te", 0.0, 0.3202, -1.527], ["Te", 0.5, 0.845, -1.479], ["Te", 0.5, 0.155, 1.479], ["Te", 0.0, 0.6798, 1.527]], "relaxed_in": "r²SCAN+rVV10"}, "bulk_crystal": {"cell": {"a": 5.494, "b": 3.819, "c": 6.667, "beta": 90.35}, "sites": [["Co", "1a", 0, 0, 0], ["Rh", "1f", 0, 0.5, 0.5], ["Te", "2m", 0.2507, 0, 0.3227], ["Te", "2n", 0.2399, 0.5, 0.844]], "relaxed_in": "r²SCAN+rVV10", "starting_structure": "a calculated one from the Alexandria database"}}, "ground_state": {"method": "r²SCAN+rVV10", "program": "dft", "energy_above_hull_meV_per_atom": 34, "magnetic_order": "none"}, "notes_on_the_results": {"notes": ["The remaining notes are on the crystal's structure and ground state.", "Another structure of this formula, one built by analogy with a form of CoRhS₄, in space group P2_1/c, lies 28 meV per atom below the crystal."]}, "run_times": {"this_property": ["r²SCAN+rVV10 single point, 13 runs (6 atoms): from 14 s to 34 s (both of those: 1,620 k-points) on 16 vCPUs (AMD EPYC), summing to 4.6 min.", "r²SCAN+rVV10 single point, 2 runs (6 atoms, 135 k-points, cell with vacuum): 21 to 25 s each on 4 vCPUs (AMD EPYC).", "r²SCAN+rVV10 relaxation in a fixed cell, 8 runs (6 atoms, 135 k-points, cell with vacuum): from 11 s (4 steps) to 16 s (5 steps) on 16 vCPUs (AMD EPYC), summing to 1.7 min.", "r²SCAN+rVV10 single point with band energies (6 atoms, 135 k-points, bands at 168 k-points, cell with vacuum): 12 s on 16 vCPUs (AMD EPYC).", "Together these used 1.8 vCPU-hours."]}}